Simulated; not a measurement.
{"series": "Guests on Pb's site in PbTiO3 (P4mm)", "what_changes": "the guest", "about": "These values are gathered from the members' own records, and the series may have further members that aren't given here. A pair of members is compared in the methods that have both. The methods disagree on it if two put it in opposite orders, each by more than any stated margin, and it's otherwise too close to tell if one is within that margin. Signs are counted likewise. A percentage is null where the mean size is within the margin. Agreement between methods doesn't show that they're right.", "quantities": [{"quantity": "the donor level, at which it stops being positive, in eV below the conduction-band bottom", "methods_and_checks": ["Each member is one guest atom in a supercell at one k-point, corrected for the cell's size, and usually by a larger cell in r²SCAN, which in narrow gaps has four. With VASP its structures were searched for in PBEsol and relaxed in r²SCAN, with rVV10 where that is named. The hybrids HSE06 and DD-RSH-CAM, in our DFT code, start mainly from those and from each other's, and r²SCAN's levels are set against HSE06's band edges, so the three aren't independent. Spin–orbit coupling is left out. Where an element has several sites, members may be on different ones. A value that isn't settled is left out, and the members' own records have further doubts. On 104 measured levels r²SCAN was 14% of the gap off on average, which passed our mark. It missed on 3d metals on a site and in Ge. On 105 measured levels HSE06 was 13% of the gap off on average, which passed our mark. It missed on 3d metals on a site, on interstitials and in Ge. On 98 measured levels DD-RSH-CAM was 16% of the gap off on average, which passed our mark. It missed on 3d metals on a site, on interstitials, in Ge, on single acceptors, on interstitial hydrogen and on 3d metals. The tests of the method as it's run here weren't blind: the calculation, and our rules for which values count, were refined after results on those cases had been seen, though nothing was fitted to them. In earlier blind tests against measurement, all three passed our mark on hydrogen and missed it on single donors, and r²SCAN passed it on 3d metals and missed it on single acceptors. A level in the gap is never negative, so the tally of signs says nothing here."], "members": [{"member": "Li", "note": "It is (+1/−1) in DD-RSH-CAM. It rests on an O–O bond that is hardly bound to the guest, if at all, in DD-RSH-CAM. None was found in r²SCAN and HSE06.", "DD-RSH-CAM": 3.85}, {"member": "Be", "note": "None was found in r²SCAN and HSE06. It isn't settled in DD-RSH-CAM."}, {"member": "C", "note": "It is (+2/0) in r²SCAN. It isn't settled in HSE06 and DD-RSH-CAM.", "r²SCAN": 0.62}, {"member": "Na", "note": "It is (+1/−1) in DD-RSH-CAM. None was found in r²SCAN and HSE06.", "DD-RSH-CAM": 3.8}, {"member": "Mg", "note": "None was found in each method."}, {"member": "Al", "note": "It rests on a trapped carrier's orbital in r²SCAN.", "r²SCAN": 0.18, "HSE06": 0.31, "DD-RSH-CAM": 1.0}, {"member": "Si", "r²SCAN": 0.32, "HSE06": 0.26, "DD-RSH-CAM": 0.62}, {"member": "P", "note": "It rests on a trapped carrier's orbital in r²SCAN.", "r²SCAN": 0.24, "HSE06": 0.35, "DD-RSH-CAM": 1.05}, {"member": "K", "note": "It is (+1/−1) in DD-RSH-CAM. None was found in r²SCAN and HSE06.", "DD-RSH-CAM": 3.81}, {"member": "Ca", "note": "None was found in each method."}, {"member": "Sc", "note": "It rests on a trapped carrier's orbital in r²SCAN.", "r²SCAN": 0.09, "HSE06": 0.17, "DD-RSH-CAM": 0.86}, {"member": "V", "r²SCAN": 0.68, "HSE06": 0.68, "DD-RSH-CAM": 1.21}, {"member": "Cr", "note": "It isn't settled in HSE06 and DD-RSH-CAM.", "r²SCAN": 1.5}, {"member": "Mn", "r²SCAN": 1.32, "HSE06": 1.52, "DD-RSH-CAM": 2.53}, {"member": "Fe", "r²SCAN": 1.44, "HSE06": 1.76, "DD-RSH-CAM": 2.25}, {"member": "Co", "r²SCAN": 1.77, "HSE06": 2.18, "DD-RSH-CAM": 3.49}, {"member": "Ni", "note": "It rests on a trapped carrier's orbital in r²SCAN. It isn't settled in DD-RSH-CAM.", "r²SCAN": 2.06, "HSE06": 2.68}, {"member": "Cu", "note": "None was found in DD-RSH-CAM.", "r²SCAN": 2.39, "HSE06": 2.8}, {"member": "Zn", "note": "It rests on a trapped carrier's orbital in r²SCAN. None was found in HSE06. It isn't settled in DD-RSH-CAM.", "r²SCAN": 2.92}, {"member": "Ga", "note": "It is (+1/−1) in each method.", "r²SCAN": 1.0, "HSE06": 0.88, "DD-RSH-CAM": 1.22}, {"member": "Ge", "note": "It is (+2/0) in HSE06 and DD-RSH-CAM.", "r²SCAN": 2.11, "HSE06": 1.94, "DD-RSH-CAM": 2.29}, {"member": "As", "note": "It rests on a trapped carrier's orbital in r²SCAN.", "r²SCAN": 0.2, "HSE06": 0.34, "DD-RSH-CAM": 1.03}, {"member": "Sr", "note": "None was found in each method."}, {"member": "Y", "note": "It rests on a trapped carrier's orbital in r²SCAN.", "r²SCAN": 0.09, "HSE06": 0.27, "DD-RSH-CAM": 0.95}, {"member": "Nb", "note": "None is counted, though there may be one, in r²SCAN. It isn't settled in HSE06 and DD-RSH-CAM."}, {"member": "Mo", "note": "It was also given starting structures that our other runs suggested, which other members may have lacked.", "r²SCAN": 0.11, "HSE06": 0.04, "DD-RSH-CAM": 0.56}, {"member": "Ru", "r²SCAN": 1.56, "HSE06": 1.55, "DD-RSH-CAM": 1.98}, {"member": "Rh", "r²SCAN": 2.02, "HSE06": 2.28, "DD-RSH-CAM": 2.79}, {"member": "Pd", "note": "It rests on a trapped carrier's orbital in r²SCAN. It isn't settled in HSE06 and DD-RSH-CAM.", "r²SCAN": 2.69}, {"member": "Cd", "note": "None was found in each method."}, {"member": "In", "note": "It is (+1/−1) in each method.", "r²SCAN": 1.02, "HSE06": 1.06, "DD-RSH-CAM": 1.51}, {"member": "Sn", "note": "It is (+2/0) in each method.", "r²SCAN": 2.02, "HSE06": 2.09, "DD-RSH-CAM": 2.57}, {"member": "Sb", "note": "It rests on a trapped carrier's orbital in r²SCAN. It isn't settled in HSE06 and DD-RSH-CAM.", "r²SCAN": 0.17}, {"member": "Ba", "note": "None was found in each method."}, {"member": "Er", "note": "It rests on a trapped carrier's orbital in r²SCAN. Its 4f electrons are held in the core.", "r²SCAN": 0.09, "HSE06": 0.26, "DD-RSH-CAM": 0.95}, {"member": "Ta", "note": "None is counted, though there may be one, in r²SCAN. It isn't settled in HSE06 and DD-RSH-CAM."}, {"member": "W", "note": "None is counted, though there may be one, in r²SCAN. It isn't settled in HSE06 and DD-RSH-CAM."}, {"member": "Re", "note": "It is (+1/−1) in r²SCAN and HSE06. It is (+1/−2) in DD-RSH-CAM.", "r²SCAN": 1.07, "HSE06": 0.83, "DD-RSH-CAM": 1.14}, {"member": "Ir", "r²SCAN": 2.06, "HSE06": 2.03, "DD-RSH-CAM": 2.45}, {"member": "Pt", "r²SCAN": 2.79, "HSE06": 2.89, "DD-RSH-CAM": 3.44}, {"member": "Au", "note": "It is (+1/−1) in each method.", "r²SCAN": 1.86, "HSE06": 1.8, "DD-RSH-CAM": 2.46}, {"member": "Bi", "note": "It rests on a trapped carrier's orbital in r²SCAN.", "r²SCAN": 0.1, "HSE06": 0.35, "DD-RSH-CAM": 1.02}], "agreement": {"margin": 0.05, "all methods": {"on_each_member's_sign": {"agree": 24, "disagree": 0, "too_close_to_tell": 1}, "on_each_pair's_order": {"agree": 243, "disagree": 23, "too_close_to_tell": 34}}, "DD-RSH-CAM against r²SCAN": {"on_each_member's_sign": {"agree": 23, "disagree": 0}, "on_each_pair's_order": {"agree": 201, "disagree": 23, "too_close_to_tell": 29}, "mean_difference": 0.662, "mean_absolute_difference_as_percent_of_the_mean_size": 63.1, "mean_absolute_difference_in_changes_between_members_as_percent_of_their_mean_size": 39.9}, "HSE06 against r²SCAN": {"on_each_member's_sign": {"agree": 24, "disagree": 0, "too_close_to_tell": 1}, "on_each_pair's_order": {"agree": 256, "disagree": 10, "too_close_to_tell": 34}, "mean_difference": 0.109, "mean_absolute_difference_as_percent_of_the_mean_size": 14.9, "mean_absolute_difference_in_changes_between_members_as_percent_of_their_mean_size": 22.1}}}, {"quantity": "the acceptor level, at which it turns negative, in eV above the valence-band top", "methods_and_checks": ["Each member is one guest atom in a supercell at one k-point, corrected for the cell's size, and usually by a larger cell in r²SCAN, which in narrow gaps has four. With VASP its structures were searched for in PBEsol and relaxed in r²SCAN, with rVV10 where that is named. The hybrids HSE06 and DD-RSH-CAM, in our DFT code, start mainly from those and from each other's, and r²SCAN's levels are set against HSE06's band edges, so the three aren't independent. Spin–orbit coupling is left out. Where an element has several sites, members may be on different ones. A value that isn't settled is left out, and the members' own records have further doubts. On 104 measured levels r²SCAN was 14% of the gap off on average, which passed our mark. It missed on 3d metals on a site and in Ge. On 105 measured levels HSE06 was 13% of the gap off on average, which passed our mark. It missed on 3d metals on a site, on interstitials and in Ge. On 98 measured levels DD-RSH-CAM was 16% of the gap off on average, which passed our mark. It missed on 3d metals on a site, on interstitials, in Ge, on single acceptors, on interstitial hydrogen and on 3d metals. The tests of the method as it's run here weren't blind: the calculation, and our rules for which values count, were refined after results on those cases had been seen, though nothing was fitted to them. In earlier blind tests against measurement, all three passed our mark on hydrogen and missed it on single donors, and r²SCAN passed it on 3d metals and missed it on single acceptors. A level in the gap is never negative, so the tally of signs says nothing here."], "members": [{"member": "Li", "note": "It is (+1/−1) in DD-RSH-CAM. A hydrogen-like model gives it in r²SCAN and HSE06. It rests on an O–O bond that is hardly bound to the guest, if at all, in DD-RSH-CAM.", "r²SCAN": 0.01, "HSE06": 0.0, "DD-RSH-CAM": 0.01}, {"member": "Be", "note": "None was found in r²SCAN and HSE06. It isn't settled in DD-RSH-CAM."}, {"member": "C", "note": "It is (0/−2) in r²SCAN. It isn't settled in HSE06 and DD-RSH-CAM.", "r²SCAN": 2.53}, {"member": "Na", "note": "It is (+1/−1) in DD-RSH-CAM. A hydrogen-like model gives it in r²SCAN and HSE06.", "r²SCAN": 0.01, "HSE06": 0.0, "DD-RSH-CAM": 0.06}, {"member": "Mg", "note": "None was found in each method."}, {"member": "Al", "note": "None is counted, though there may be one, in each method."}, {"member": "Si", "note": "None was found in each method."}, {"member": "P", "note": "None is counted, though there may be one, in each method."}, {"member": "K", "note": "It is (+1/−1) in DD-RSH-CAM. A hydrogen-like model gives it in r²SCAN and HSE06.", "r²SCAN": 0.01, "HSE06": 0.0, "DD-RSH-CAM": 0.05}, {"member": "Ca", "note": "None was found in each method."}, {"member": "Sc", "note": "None is counted, though there may be one, in each method."}, {"member": "V", "note": "None is counted, though there may be one, in r²SCAN.", "HSE06": 2.9, "DD-RSH-CAM": 2.99}, {"member": "Cr", "note": "None is counted, though there may be one, in r²SCAN. It isn't settled in HSE06 and DD-RSH-CAM."}, {"member": "Mn", "note": "None is counted, though there may be one, in r²SCAN.", "HSE06": 2.91, "DD-RSH-CAM": 2.98}, {"member": "Fe", "note": "It is (0/−2) in HSE06 and DD-RSH-CAM.", "r²SCAN": 2.47, "HSE06": 2.9, "DD-RSH-CAM": 2.99}, {"member": "Co", "r²SCAN": 2.35, "HSE06": 2.92, "DD-RSH-CAM": 3.03}, {"member": "Ni", "note": "It isn't settled in DD-RSH-CAM.", "r²SCAN": 2.18, "HSE06": 2.33}, {"member": "Cu", "r²SCAN": 2.15, "HSE06": 2.33, "DD-RSH-CAM": 3.28}, {"member": "Zn", "note": "None was found in r²SCAN and HSE06. It isn't settled in DD-RSH-CAM."}, {"member": "Ga", "note": "It is (+1/−1) in each method.", "r²SCAN": 2.05, "HSE06": 2.24, "DD-RSH-CAM": 2.64}, {"member": "Ge", "note": "None was found in r²SCAN. None is counted, though there may be one, in HSE06 and DD-RSH-CAM."}, {"member": "As", "note": "None is counted, though there may be one, in r²SCAN and HSE06.", "DD-RSH-CAM": 3.82}, {"member": "Sr", "note": "None was found in each method."}, {"member": "Y", "note": "None is counted, though there may be one, in each method."}, {"member": "Zr", "note": "None is counted, though there may be one, in each method."}, {"member": "Nb", "note": "None is counted, though there may be one, in each method."}, {"member": "Mo", "note": "None is counted, though there may be one, in each method. It was also given starting structures that our other runs suggested, which other members may have lacked."}, {"member": "Ru", "r²SCAN": 1.89, "HSE06": 1.99, "DD-RSH-CAM": 2.49}, {"member": "Rh", "r²SCAN": 1.22, "HSE06": 1.43, "DD-RSH-CAM": 1.95}, {"member": "Pd", "note": "It is (0/−2) in r²SCAN. It isn't settled in HSE06 and DD-RSH-CAM.", "r²SCAN": 2.25}, {"member": "Ag", "note": "It rests on a trapped carrier's orbital in r²SCAN. It isn't settled in HSE06 and DD-RSH-CAM.", "r²SCAN": 0.54}, {"member": "Cd", "note": "None was found in each method."}, {"member": "In", "note": "It is (+1/−1) in each method.", "r²SCAN": 2.04, "HSE06": 2.06, "DD-RSH-CAM": 2.35}, {"member": "Sn", "note": "None was found in each method."}, {"member": "Sb", "note": "None is counted, though there may be one, in r²SCAN. It isn't settled in HSE06 and DD-RSH-CAM."}, {"member": "Ba", "note": "None was found in each method."}, {"member": "Ce", "note": "None is counted, though there may be one, in each method."}, {"member": "Er", "note": "None is counted, though there may be one, in each method. Its 4f electrons are held in the core."}, {"member": "Hf", "note": "None is counted, though there may be one, in each method."}, {"member": "Ta", "note": "None is counted, though there may be one, in r²SCAN. It isn't settled in HSE06 and DD-RSH-CAM."}, {"member": "W", "note": "None is counted, though there may be one, in r²SCAN. It isn't settled in HSE06 and DD-RSH-CAM."}, {"member": "Re", "note": "It is (+1/−1) in r²SCAN and HSE06. It is (+1/−2) in DD-RSH-CAM.", "r²SCAN": 1.98, "HSE06": 2.28, "DD-RSH-CAM": 2.72}, {"member": "Ir", "r²SCAN": 1.28, "HSE06": 1.42, "DD-RSH-CAM": 1.8}, {"member": "Pt", "note": "None is counted, though there may be one, in each method."}, {"member": "Au", "note": "It is (+1/−1) in each method.", "r²SCAN": 1.19, "HSE06": 1.31, "DD-RSH-CAM": 1.4}, {"member": "Bi", "note": "None is counted, though there may be one, in each method."}], "agreement": {"margin": 0.05, "all methods": {"on_each_member's_sign": {"agree": 13, "disagree": 0, "too_close_to_tell": 3}, "on_each_pair's_order": {"agree": 96, "disagree": 8, "too_close_to_tell": 14}}, "HSE06 against r²SCAN": {"on_each_member's_sign": {"agree": 11, "disagree": 0, "too_close_to_tell": 3}, "on_each_pair's_order": {"agree": 79, "disagree": 1, "too_close_to_tell": 11}, "mean_difference": 0.17, "mean_absolute_difference_as_percent_of_the_mean_size": 11.7, "mean_absolute_difference_in_changes_between_members_as_percent_of_their_mean_size": 18.9}, "DD-RSH-CAM against r²SCAN": {"on_each_member's_sign": {"agree": 10, "disagree": 0, "too_close_to_tell": 3}, "on_each_pair's_order": {"agree": 66, "disagree": 6, "too_close_to_tell": 6}, "mean_difference": 0.471, "mean_absolute_difference_as_percent_of_the_mean_size": 32.8, "mean_absolute_difference_in_changes_between_members_as_percent_of_their_mean_size": 37.7}}}, {"quantity": "formation energy from the elements at 0 K, with the Fermi level in mid-gap, in eV", "methods_and_checks": ["The guest comes from its element at 0 K, and any atom that it replaces returns to its own, so no compound limits their chemical potentials. The Fermi level is in the middle of HSE06's gap, and each method has its own lowest charge there. The elements have r²SCAN's structures and magnetic orders in each method, but for weak moments and moves worth under 0.05 eV, and any change that r²SCAN found in a larger supercell is added in each. Unless it's noted otherwise, the r²SCAN and rev-vdW-DF2 values are VASP's, shifted by our DFT code's difference from it on single points in r²SCAN. The HSE06 value comes from the same code and supercells as its levels, with no dispersion forces. The rev-vdW-DF2 value comes from single points in VASP on r²SCAN's structures and spins, at each charge within 0.5 eV of the lowest in r²SCAN. HSE06's and rev-vdW-DF2's formation energies haven't been checked against measurements."], "members": [{"member": "Li", "r²SCAN": -1.26, "HSE06": -1.57, "rev-vdW-DF2": -1.27}, {"member": "Be", "r²SCAN": -1.48, "HSE06": -1.88, "rev-vdW-DF2": -1.44}, {"member": "C", "note": "The shift of VASP's values is 0.22 eV downwards.", "r²SCAN": 2.78, "HSE06": 2.07, "rev-vdW-DF2": 2.72}, {"member": "Na", "r²SCAN": -1.16, "HSE06": -1.31, "rev-vdW-DF2": -1.1}, {"member": "Mg", "r²SCAN": -2.29, "HSE06": -2.53, "rev-vdW-DF2": -2.15}, {"member": "Al", "r²SCAN": -2.6, "HSE06": -3.01, "rev-vdW-DF2": -2.32}, {"member": "Si", "r²SCAN": -1.36, "HSE06": -1.92, "rev-vdW-DF2": -1.09}, {"member": "P", "r²SCAN": 0.67, "HSE06": 0.2, "rev-vdW-DF2": 0.66}, {"member": "K", "r²SCAN": -1.4, "HSE06": -1.4, "rev-vdW-DF2": -1.48}, {"member": "Ca", "r²SCAN": -4.3, "HSE06": -4.38, "rev-vdW-DF2": -4.18}, {"member": "Sc", "note": "HSE06's value rests on elemental Sc, and a hybrid is poorly suited to a metal with partly filled d bands.", "r²SCAN": -5.04, "HSE06": -5.4, "rev-vdW-DF2": -4.74}, {"member": "V", "note": "HSE06's value rests on elemental V, and a hybrid is poorly suited to a metal with partly filled d bands.", "r²SCAN": -1.44, "HSE06": -2.53, "rev-vdW-DF2": -0.66}, {"member": "Cr", "note": "The charge in mid-gap is +1 in r²SCAN, 0 in rev-vdW-DF2.", "r²SCAN": -0.38, "rev-vdW-DF2": 0.27}, {"member": "Mn", "note": "HSE06's value rests on elemental Mn, and a hybrid is poorly suited to a magnetic metal.", "r²SCAN": -0.86, "HSE06": -1.57, "rev-vdW-DF2": -0.15}, {"member": "Fe", "note": "The charge in mid-gap is +1 in r²SCAN, 0 in HSE06, +1 in rev-vdW-DF2. HSE06's value rests on elemental Fe, and a hybrid is poorly suited to a magnetic metal. The shift of VASP's values is 0.24 eV downwards.", "r²SCAN": 0.67, "HSE06": -0.29, "rev-vdW-DF2": 1.12}, {"member": "Co", "note": "The charge in mid-gap is 0 in r²SCAN, 0 in HSE06, +1 in rev-vdW-DF2. HSE06's value rests on elemental Co, and a hybrid is poorly suited to a magnetic metal.", "r²SCAN": 1.28, "HSE06": -0.16, "rev-vdW-DF2": 2.07}, {"member": "Ni", "note": "HSE06's value rests on elemental Ni, and a hybrid is poorly suited to a magnetic metal.", "r²SCAN": 1.18, "HSE06": 0.2, "rev-vdW-DF2": 1.4}, {"member": "Cu", "r²SCAN": 1.81, "HSE06": 1.19, "rev-vdW-DF2": 2.07}, {"member": "Zn", "r²SCAN": 0.6, "HSE06": 0.18, "rev-vdW-DF2": 0.77}, {"member": "Ga", "r²SCAN": 0.28, "HSE06": -0.15, "rev-vdW-DF2": 0.5}, {"member": "Ge", "r²SCAN": 0.8, "HSE06": 0.49, "rev-vdW-DF2": 0.42}, {"member": "As", "r²SCAN": 1.04, "HSE06": 0.62, "rev-vdW-DF2": 0.83}, {"member": "Sr", "r²SCAN": -4.41, "HSE06": -4.45, "rev-vdW-DF2": -4.29}, {"member": "Y", "note": "HSE06's value rests on elemental Y, and a hybrid is poorly suited to a metal with partly filled d bands.", "r²SCAN": -6.1, "HSE06": -6.32, "rev-vdW-DF2": -5.73}, {"member": "Zr", "note": "HSE06's value rests on elemental Zr, and a hybrid is poorly suited to a metal with partly filled d bands.", "r²SCAN": -5.42, "HSE06": -5.68, "rev-vdW-DF2": -4.96}, {"member": "Nb", "note": "HSE06's value rests on elemental Nb, and a hybrid is poorly suited to a metal with partly filled d bands.", "r²SCAN": -2.38, "HSE06": -2.58, "rev-vdW-DF2": -2.05}, {"member": "Mo", "note": "HSE06's value rests on elemental Mo, and a hybrid is poorly suited to a metal with partly filled d bands. It was also given starting structures that our other runs suggested, which other members may have lacked.", "r²SCAN": 0.56, "HSE06": 0.2, "rev-vdW-DF2": 1.05}, {"member": "Ru", "note": "The charge in mid-gap is 0 in r²SCAN, +1 in HSE06, 0 in rev-vdW-DF2. HSE06's value rests on elemental Ru, and a hybrid is poorly suited to a metal with partly filled d bands.", "r²SCAN": 3.08, "HSE06": 2.31, "rev-vdW-DF2": 3.47}, {"member": "Rh", "note": "HSE06's value rests on elemental Rh, and a hybrid is poorly suited to a metal with partly filled d bands.", "r²SCAN": 2.6, "HSE06": 1.88, "rev-vdW-DF2": 2.58}, {"member": "Pd", "r²SCAN": 2.51, "rev-vdW-DF2": 2.57}, {"member": "Ag", "r²SCAN": 2.07, "HSE06": 1.82, "rev-vdW-DF2": 2.09}, {"member": "Cd", "r²SCAN": 0.58, "HSE06": 0.51, "rev-vdW-DF2": 0.81}, {"member": "In", "r²SCAN": 0.32, "HSE06": 0.32, "rev-vdW-DF2": 0.69}, {"member": "Sn", "r²SCAN": 0.34, "HSE06": 0.18, "rev-vdW-DF2": 0.05}, {"member": "Sb", "r²SCAN": 0.29, "HSE06": 0.02, "rev-vdW-DF2": 0.24}, {"member": "Ba", "r²SCAN": -4.23, "HSE06": -4.24, "rev-vdW-DF2": -4.17}, {"member": "Ce", "r²SCAN": -6.0, "rev-vdW-DF2": -5.29}, {"member": "Er", "note": "The shift of VASP's values is 0.22 eV upwards. The 4f electrons of Er are held in the core, in the metal too, which may move all these values alike by some tenths of an eV. Its 4f electrons are held in the core.", "r²SCAN": -5.94, "HSE06": -6.11, "rev-vdW-DF2": -5.53}, {"member": "Hf", "note": "HSE06's value rests on elemental Hf, and a hybrid is poorly suited to a metal with partly filled d bands.", "r²SCAN": -5.45, "HSE06": -5.71, "rev-vdW-DF2": -4.99}, {"member": "Ta", "r²SCAN": -3.08, "rev-vdW-DF2": -2.73}, {"member": "W", "note": "The shift of VASP's values is 0.28 eV downwards.", "r²SCAN": 0.52, "rev-vdW-DF2": 0.71}, {"member": "Re", "note": "The charge in mid-gap is +3 in r²SCAN, +4 in HSE06, +3 in rev-vdW-DF2. HSE06's value rests on elemental Re, and a hybrid is poorly suited to a metal with partly filled d bands. The shift of VASP's values is 0.37 eV downwards.", "r²SCAN": 2.87, "HSE06": 2.3, "rev-vdW-DF2": 3.21}, {"member": "Ir", "note": "HSE06's value rests on elemental Ir, and a hybrid is poorly suited to a metal with partly filled d bands.", "r²SCAN": 3.55, "HSE06": 3.06, "rev-vdW-DF2": 3.44}, {"member": "Pt", "note": "HSE06's value rests on elemental Pt, and a hybrid is poorly suited to a metal with partly filled d bands.", "r²SCAN": 2.87, "HSE06": 2.26, "rev-vdW-DF2": 2.94}, {"member": "Au", "r²SCAN": 3.8, "HSE06": 3.58, "rev-vdW-DF2": 3.68}, {"member": "Bi", "r²SCAN": 0.25, "HSE06": 0.09, "rev-vdW-DF2": 0.19}], "agreement": {"margin": 0.1, "all methods": {"on_each_member's_sign": {"agree": 39, "disagree": 4, "too_close_to_tell": 3}, "on_each_pair's_order": {"agree": 928, "disagree": 53, "too_close_to_tell": 54}}, "rev-vdW-DF2 against r²SCAN": {"on_each_member's_sign": {"agree": 44, "disagree": 1, "too_close_to_tell": 1}, "on_each_pair's_order": {"agree": 969, "disagree": 13, "too_close_to_tell": 53}, "mean_difference": 0.206, "mean_absolute_difference_as_percent_of_the_mean_size": 11.8, "mean_absolute_difference_in_changes_between_members_as_percent_of_their_mean_size": 9.8}, "HSE06 against r²SCAN": {"on_each_member's_sign": {"agree": 36, "disagree": 3, "too_close_to_tell": 2}, "on_each_pair's_order": {"agree": 742, "disagree": 26, "too_close_to_tell": 52}, "mean_difference": -0.412, "mean_absolute_difference_as_percent_of_the_mean_size": 18.5, "mean_absolute_difference_in_changes_between_members_as_percent_of_their_mean_size": 10.9}}}, {"quantity": "its charge with the Fermi level in mid-gap", "methods_and_checks": ["Each member is one guest atom in a supercell at one k-point, corrected for the cell's size, and usually by a larger cell in r²SCAN, which in narrow gaps has four. With VASP its structures were searched for in PBEsol and relaxed in r²SCAN, with rVV10 where that is named. The hybrids HSE06 and DD-RSH-CAM, in our DFT code, start mainly from those and from each other's, and r²SCAN's levels are set against HSE06's band edges, so the three aren't independent. Spin–orbit coupling is left out. Where an element has several sites, members may be on different ones. A value that isn't settled is left out, and the members' own records have further doubts. On 104 measured levels r²SCAN was 14% of the gap off on average, which passed our mark. It missed on 3d metals on a site and in Ge. On 105 measured levels HSE06 was 13% of the gap off on average, which passed our mark. It missed on 3d metals on a site, on interstitials and in Ge. On 98 measured levels DD-RSH-CAM was 16% of the gap off on average, which passed our mark. It missed on 3d metals on a site, on interstitials, in Ge, on single acceptors, on interstitial hydrogen and on 3d metals. The tests of the method as it's run here weren't blind: the calculation, and our rules for which values count, were refined after results on those cases had been seen, though nothing was fitted to them. In earlier blind tests against measurement, all three passed our mark on hydrogen and missed it on single donors, and r²SCAN passed it on 3d metals and missed it on single acceptors. In the tallies, a charge of 0 or two equal charges count as too close to tell."], "members": [{"member": "Li", "r²SCAN": -1.0, "HSE06": -1.0, "DD-RSH-CAM": -1.0}, {"member": "Be", "r²SCAN": 0.0, "HSE06": 0.0, "DD-RSH-CAM": 0.0}, {"member": "C", "r²SCAN": 2.0, "HSE06": 2.0, "DD-RSH-CAM": 2.0}, {"member": "Na", "r²SCAN": -1.0, "HSE06": -1.0, "DD-RSH-CAM": -1.0}, {"member": "Mg", "r²SCAN": 0.0, "HSE06": 0.0, "DD-RSH-CAM": 0.0}, {"member": "Al", "r²SCAN": 1.0, "HSE06": 1.0, "DD-RSH-CAM": 1.0}, {"member": "Si", "r²SCAN": 2.0, "HSE06": 2.0, "DD-RSH-CAM": 2.0}, {"member": "P", "r²SCAN": 1.0, "HSE06": 1.0, "DD-RSH-CAM": 1.0}, {"member": "K", "r²SCAN": -1.0, "HSE06": -1.0, "DD-RSH-CAM": -1.0}, {"member": "Ca", "r²SCAN": 0.0, "HSE06": 0.0, "DD-RSH-CAM": 0.0}, {"member": "Sc", "r²SCAN": 1.0, "HSE06": 1.0, "DD-RSH-CAM": 1.0}, {"member": "V", "r²SCAN": 1.0, "HSE06": 1.0, "DD-RSH-CAM": 1.0}, {"member": "Cr", "r²SCAN": 1.0}, {"member": "Mn", "r²SCAN": 1.0, "HSE06": 1.0, "DD-RSH-CAM": 0.0}, {"member": "Fe", "r²SCAN": 1.0, "HSE06": 0.0, "DD-RSH-CAM": 0.0}, {"member": "Co", "r²SCAN": 0.0, "HSE06": 0.0, "DD-RSH-CAM": 0.0}, {"member": "Ni", "r²SCAN": 0.0, "HSE06": 0.0}, {"member": "Cu", "r²SCAN": 0.0, "HSE06": 0.0, "DD-RSH-CAM": 0.0}, {"member": "Zn", "r²SCAN": 0.0, "HSE06": 0.0, "DD-RSH-CAM": 0.0}, {"member": "Ga", "r²SCAN": 1.0, "HSE06": 1.0, "DD-RSH-CAM": 1.0}, {"member": "Ge", "r²SCAN": 0.0, "HSE06": 0.0, "DD-RSH-CAM": 0.0}, {"member": "As", "r²SCAN": 1.0, "HSE06": 1.0, "DD-RSH-CAM": 1.0}, {"member": "Sr", "r²SCAN": 0.0, "HSE06": 0.0, "DD-RSH-CAM": 0.0}, {"member": "Y", "r²SCAN": 1.0, "HSE06": 1.0, "DD-RSH-CAM": 1.0}, {"member": "Zr", "r²SCAN": 2.0, "HSE06": 2.0, "DD-RSH-CAM": 2.0}, {"member": "Nb", "r²SCAN": 3.0, "HSE06": 3.0, "DD-RSH-CAM": 2.0}, {"member": "Mo", "note": "It was also given starting structures that our other runs suggested, which other members may have lacked.", "r²SCAN": 2.0, "HSE06": 2.0, "DD-RSH-CAM": 2.0}, {"member": "Ru", "r²SCAN": 0.0, "HSE06": 1.0, "DD-RSH-CAM": 0.0}, {"member": "Rh", "r²SCAN": -1.0, "HSE06": -1.0, "DD-RSH-CAM": 0.0}, {"member": "Pd", "r²SCAN": 0.0}, {"member": "Ag", "r²SCAN": -1.0, "HSE06": -1.0, "DD-RSH-CAM": -1.0}, {"member": "Cd", "r²SCAN": 0.0, "HSE06": 0.0, "DD-RSH-CAM": 0.0}, {"member": "In", "r²SCAN": 1.0, "HSE06": 1.0, "DD-RSH-CAM": 1.0}, {"member": "Sn", "r²SCAN": 0.0, "HSE06": 0.0, "DD-RSH-CAM": 0.0}, {"member": "Sb", "r²SCAN": 1.0, "HSE06": 1.0}, {"member": "Ba", "r²SCAN": 0.0, "HSE06": 0.0, "DD-RSH-CAM": 0.0}, {"member": "Ce", "r²SCAN": 1.0}, {"member": "Er", "note": "Its 4f electrons are held in the core.", "r²SCAN": 1.0, "HSE06": 1.0, "DD-RSH-CAM": 1.0}, {"member": "Hf", "r²SCAN": 2.0, "HSE06": 2.0, "DD-RSH-CAM": 2.0}, {"member": "Ta", "r²SCAN": 3.0}, {"member": "W", "r²SCAN": 3.0}, {"member": "Re", "r²SCAN": 3.0, "HSE06": 4.0, "DD-RSH-CAM": 1.0}, {"member": "Ir", "r²SCAN": -1.0, "HSE06": -1.0, "DD-RSH-CAM": -1.0}, {"member": "Pt", "r²SCAN": 0.0, "HSE06": 0.0, "DD-RSH-CAM": 0.0}, {"member": "Au", "r²SCAN": -1.0, "HSE06": -1.0, "DD-RSH-CAM": -1.0}, {"member": "Bi", "r²SCAN": 1.0, "HSE06": 1.0, "DD-RSH-CAM": 1.0}], "agreement": {"all methods": {"on_each_member's_sign": {"agree": 24, "disagree": 0, "too_close_to_tell": 17}, "on_each_pair's_order": {"agree": 546, "disagree": 7, "too_close_to_tell": 267}}, "HSE06 against r²SCAN": {"on_each_member's_sign": {"agree": 26, "disagree": 0, "too_close_to_tell": 15}, "on_each_pair's_order": {"agree": 593, "disagree": 1, "too_close_to_tell": 226}, "mean_difference": 0.0244, "mean_absolute_difference_as_percent_of_the_mean_size": 8.3, "mean_absolute_difference_in_changes_between_members_as_percent_of_their_mean_size": 12.1}, "DD-RSH-CAM against r²SCAN": {"on_each_member's_sign": {"agree": 23, "disagree": 0, "too_close_to_tell": 16}, "on_each_pair's_order": {"agree": 504, "disagree": 5, "too_close_to_tell": 232}, "mean_difference": -0.103, "mean_absolute_difference_as_percent_of_the_mean_size": 17.1, "mean_absolute_difference_in_changes_between_members_as_percent_of_their_mean_size": 23.9}}}, {"quantity": "the distance from the guest to its nearest atom at that charge, in Å", "methods_and_checks": ["It is VASP's, in the first supercell, after a search in PBEsol, and wasn't checked against measurement. Each functional relaxes from the last one's structure, and stops once it's predicted to gain under 8 meV more (16 in r²SCAN, after its first step), so distances may be a few hundredths of an Å off its own minimum, or still the last one's."], "members": [{"member": "Li", "r²SCAN": 2.03}, {"member": "Be", "r²SCAN": 1.58}, {"member": "C", "r²SCAN": 1.28}, {"member": "Na", "r²SCAN": 2.44}, {"member": "Mg", "r²SCAN": 2.02}, {"member": "Al", "r²SCAN": 1.8}, {"member": "Si", "r²SCAN": 1.68}, {"member": "P", "r²SCAN": 1.66}, {"member": "K", "r²SCAN": 2.77}, {"member": "Ca", "r²SCAN": 2.41}, {"member": "Sc", "r²SCAN": 2.1}, {"member": "V", "r²SCAN": 1.95}, {"member": "Cr", "r²SCAN": 1.86}, {"member": "Mn", "r²SCAN": 1.87}, {"member": "Fe", "r²SCAN": 1.83}, {"member": "Co", "r²SCAN": 2.0}, {"member": "Ni", "r²SCAN": 1.86}, {"member": "Cu", "r²SCAN": 1.92}, {"member": "Zn", "r²SCAN": 2.0}, {"member": "Ga", "r²SCAN": 1.87}, {"member": "Ge", "r²SCAN": 2.1}, {"member": "As", "r²SCAN": 1.94}, {"member": "Sr", "r²SCAN": 2.58}, {"member": "Y", "r²SCAN": 2.34}, {"member": "Zr", "r²SCAN": 2.17}, {"member": "Nb", "r²SCAN": 2.06}, {"member": "Mo", "note": "It was also given starting structures that our other runs suggested, which other members may have lacked.", "r²SCAN": 1.97}, {"member": "Ru", "r²SCAN": 2.01}, {"member": "Rh", "r²SCAN": 2.04}, {"member": "Pd", "r²SCAN": 2.0}, {"member": "Ag", "r²SCAN": 2.59}, {"member": "Cd", "r²SCAN": 2.41}, {"member": "In", "r²SCAN": 2.31}, {"member": "Sn", "r²SCAN": 2.32}, {"member": "Sb", "r²SCAN": 2.11}, {"member": "Ba", "r²SCAN": 2.74}, {"member": "Ce", "r²SCAN": 2.45}, {"member": "Er", "note": "Its 4f electrons are held in the core.", "r²SCAN": 2.31}, {"member": "Hf", "r²SCAN": 2.15}, {"member": "Ta", "r²SCAN": 2.08}, {"member": "W", "r²SCAN": 2.07}, {"member": "Re", "r²SCAN": 1.92}, {"member": "Ir", "r²SCAN": 2.04}, {"member": "Pt", "r²SCAN": 2.02}, {"member": "Au", "r²SCAN": 2.63}, {"member": "Bi", "r²SCAN": 2.28}]}]}